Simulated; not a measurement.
{"molecule": "MnBr(CO)3", "what": "How bromotricarbonylmanganese ionises, takes up an electron and breaks into ions, in the gas", "formula": "C3BrMnO3", "ligands": {"CO": "carbonyl"}, "about": "Each species is calculated as one molecule in vacuum, in its lowest form found. Molecules are chosen to fill series, and some have never been made.", "series": ["The ions of MBr(CO)3, in the gas", "The ions of Mn(CO)3X, in the gas", "The ions of MnBr(CO)ₙ, in the gas", "Ions by the loss of Br from MBr(CO)3, in the gas", "Ions by the loss of X from Mn(CO)3X, in the gas", "Ions by the loss of Br from MnBr(CO)ₙ, in the gas", "Ions by the loss of CO from MBr(CO)3, in the gas", "Ions by the loss of CO from Mn(CO)3X, in the gas", "Ions by the loss of CO from MnBr(CO)ₙ, in the gas"], "method": {"program": "PySCF 2.15.1, with density fitting. Our own code converges most of its orbitals, by direct minimisation, moves the atoms, and does some of its sums in a faster order.", "structures": "Relaxed in ωB97X-D3(BJ) and def2-TZVP (def2-SVP on C and H past 12 atoms), with core potentials beyond Kr, and with diffuse s and p functions for an anion. Differences of its forces gave the harmonic vibrations. Hirshfeld's charges and spins rest on spherical, spin-restricted Hartree–Fock atoms in their ground configurations, with fractional fillings.", "search": "A neutral's shapes, conformers and spins were searched with the learned potential OrbMol-v2, and then with DFT. Each ion was relaxed in its likely spins, first in def2-SVP, from the neutral's structure, from forms that the potential proposed and, with up to 8 atoms, from stretched and bent ones. It's the lowest form that any start reached, even if its bonds changed. Other isomers weren't searched for, and may lie lower.", "energies": "Differences of single points on those structures, with all electrons and scalar relativity (X2C), in x2c-TZVPPall with diffuse s, p and d functions (on H, x2c-TZVPall with a diffuse s). Each electronic state is the lowest found in ωB97X-D3(BJ), and the other methods start from it. Open shells are unrestricted, and so is a singlet where that was found to lower it. The main method is ωB97M-V, whose VV10 term is added after convergence, and B2GP-PLYP is a double hybrid. Each species has the spin that is lowest in ωB97M-V, unless all three other functionals put another lower. PBE0, and r²SCAN more so, tend to spread a hole or an extra electron too widely, which makes such ions too stable. An anion counts only if it holds its electron, in ωB97M-V and at its own structure, since the energy of one that doesn't depends on the basis.", "CCSD(T)": "On BHandHLYP's determinant of the same state, in x2c-QZVPPall with diffuse s to f functions (on H, x2c-TZVPPall with diffuse s and p). The empty orbitals are cut to the natural ones with fillings over about 10⁻⁴, and MP2 adds the rest. The valence is correlated, with the outer core of groups 1 to 12 and the filled d shell of groups 13 and 14. It isn't extrapolated to a complete basis.", "shared_terms": "Every method's value includes the same spin–orbit shift, from two-component X2C with Boettger's screening, in a split-valence basis, with 30% exact and 70% non-collinear Slater exchange, whose spin part is scaled where a transition metal's spin would otherwise change. In tests that scaling itself lowered a state by up to 0.14 eV (2% of an ionisation energy), and which states had it isn't recorded. The shift can also miss much of a degenerate level's lowering, which matters most in small radicals of heavy metals. Adiabatic values and thresholds are for 0 K, with the same unscaled zero-point energies. Vertical ones have none. An affinity is positive where the anion lies below the neutral.", "neutrals_whose_search_was_refined_in_PBE0-D3(BJ)_in_dft": ["Mn(CO)3", "CO"]}, "checks_against_measurements": ["On 24 measured vertical ionisation energies of transition metals' compounds (d⁰ and d¹⁰ halides and oxides, metallocenes and two carbonyls), ωB97M-V is off by a mean of 0.22 eV (2.3%), which passes the limit of 5% that was set beforehand, as do its trends. It had no case like this one, so this counts as unchecked.", "On 23 measured adiabatic ionisation energies of transition metals' compounds (small oxides, carbonyls, Cp compounds and three monofluorides), ωB97M-V is off by a mean of 0.22 eV (2.9%), which passes the limit of 5% that was set beforehand, as do its trends. It had no case like this one, so this counts as unchecked.", "On 36 measured adiabatic electron affinities of transition metals' compounds (mostly oxides and carbonyls, with only two halides), ωB97M-V is off by a mean of 0.20 eV (9.8%), which passes the limit of 12% that was set beforehand, as do its trends. It had no case like this one, so this counts as unchecked.", "On 14 measured vertical detachment energies (two thirds of them of metal halides' closed-shell anions), ωB97M-V is off by a mean of 0.13 eV (2.7%), but that is too few to judge. It gave no value for 1 more. Its mean signed error is -2.0%, and its largest is 0.22 eV. Its differences between related molecules are 17% off, and 5 of the 5 that are clearly not zero have the right sign. The other methods' mean errors are PBE0-D3(BJ) 11.1% on 14, r²SCAN-D4 15.0% on 14, B2GP-PLYP-D3(BJ) 5.4% on 14, CCSD(T) 1.2% on 14.", "On 16 measured thresholds of dissociative ionisation (of halomethanes, three hydrides and three carbonyls), ωB97M-V is off by a mean of 0.25 eV (2.1%), which passes the limit of 3% that was set beforehand, as do its trends. It had no case like this one, so this counts as unchecked.", "Vertical affinities and the other thresholds have no check of their own."], "check_of_the_search": "120 of these molecules, of up to 25 atoms, were drawn at random and calculated again from other starts, with twice the search. Of 63 main-group ones, 59 kept their ionisation energies and adiabatic affinity within 0.05 eV (about 0.5% of an ionisation energy), and in 1 a value changed by over 0.2 eV or only one search found the ion. Of 57 with a transition metal, 54 kept their ionisation energies and adiabatic affinity within 0.05 eV (about 0.5% of an ionisation energy), and in none a value changed by over 0.2 eV or only one search found the ion.", "check_in_a_second_code": "Psi4 1.11 repeated ωB97M-V's single points for 56 small molecules drawn at random, from its own first guess and with no search for the electronic state. Of 99 adiabatic ionisation energies and affinities, 88 agree within 0.02 eV (about 0.2% of an ionisation energy, or 1% of an affinity), and 9 differ by over 0.1 eV. In 8 of those Psi4's total energies are the higher, as they would be if it stopped in a higher state. The median difference is 0.3 meV. ", "doubts": ["Some of these results are doubtful; see the notes after them."], "ionisation": {"vertical_ionisation_energy": {"eV": {"ωB97M-V": 9.12, "PBE0-D3(BJ)": 9.14, "r²SCAN-D4": 9.26, "B2GP-PLYP-D3(BJ)": 9.88, "CCSD(T)": 9.34}, "agreement": "They agree on its sign, and span 0.76 eV (8% of ωB97M-V's).", "of_which_eV": {"spin–orbit": -0.01}}, "adiabatic_ionisation_energy": {"eV": {"ωB97M-V": 6.75, "PBE0-D3(BJ)": 7.15, "r²SCAN-D4": 8.32, "B2GP-PLYP-D3(BJ)": 7.68, "CCSD(T)": 7.25}, "agreement": "They agree on its sign, and span 1.57 eV (23% of ωB97M-V's).", "of_which_eV": {"zero-point": -0.13, "spin–orbit": 0.0}}, "the_ion's_relaxation_from_the_neutral's_structure_in_ωB97M-V_eV": -2.25, "the_orbital_that_is_emptied_in_ωB97M-V": {"percent_on": {"Mn 3d": 79, "O 2p": 10, "C 2p": 6}, "rms_radius_Å": 1.4, "without_that_electron_it_is_a": "doublet"}}, "attachment": {"vertical_electron_affinity": {"eV": {"ωB97M-V": 1.67, "PBE0-D3(BJ)": 1.91, "r²SCAN-D4": 1.94, "B2GP-PLYP-D3(BJ)": 1.19, "CCSD(T)": 1.79}, "agreement": "They agree on its sign, and span 0.75 eV (45% of ωB97M-V's).", "of_which_eV": {"spin–orbit": 0.02}}, "adiabatic_electron_affinity": {"eV": {"ωB97M-V": 1.95, "PBE0-D3(BJ)": 2.22, "r²SCAN-D4": 2.34, "B2GP-PLYP-D3(BJ)": 1.46, "CCSD(T)": 2.14}, "agreement": "They agree on its sign, and span 0.88 eV (45% of ωB97M-V's).", "of_which_eV": {"zero-point": 0.04, "spin–orbit": 0.0}}, "anion's_vertical_detachment_energy": {"eV": {"ωB97M-V": 2.27, "PBE0-D3(BJ)": 2.5, "r²SCAN-D4": 2.54, "B2GP-PLYP-D3(BJ)": 1.69, "CCSD(T)": 2.38}, "agreement": "They agree on its sign, and span 0.85 eV (37% of ωB97M-V's).", "of_which_eV": {"spin–orbit": 0.0}}, "the_ion's_relaxation_from_the_neutral's_structure_in_ωB97M-V_eV": -0.26, "the_extra_electron's_orbital_in_the_relaxed_anion_in_ωB97M-V": {"percent_on": {"Mn 3d": 62, "C 2p": 14, "C 2s": 8, "O 2p": 6, "Br 4p": 5, "beyond the free atoms' filled and partly filled shells": 4}, "rms_radius_Å": 1.6, "without_that_electron_it_is_a": "singlet"}}, "breaking": {"a_threshold_is": "The least energy that an electron has to bring, for two parts at rest in their lowest forms. An ion can appear later than that, since no barrier or rate of breaking is calculated, and attachment happens only at the molecule's resonances, which aren't calculated either. A negative threshold means that the step gives out energy. To break a bond into neutrals or an ion pair, an electron usually has to excite the molecule first, which can take several eV more than the energy given. Only the breaks that are listed were calculated, and another, such as one within a ligand or the loss of H2 or HX, may need less.", "breaks": [{"parts": [{"species": "Mn(CO)3", "name": "tricarbonylmanganese", "spins": {"Mn(CO)3": "quartet", "Mn(CO)3⁺": "quintet", "Mn(CO)3⁻": "triplet"}, "in_ωB97M-V_eV": {"adiabatic ionisation energy": 6.24, "adiabatic electron affinity": 1.1}}, {"species": "Br", "name": "bromine atom", "spins": {"Br": "doublet", "Br⁺": "triplet", "Br⁻": "singlet"}, "in_ωB97M-V_eV": {"adiabatic ionisation energy": 11.71, "adiabatic electron affinity": 3.23}}], "thresholds": [{"bond dissociation energy at 0 K": "MnBr(CO)3 → Mn(CO)3 + Br", "eV": {"ωB97M-V": 3.54, "PBE0-D3(BJ)": 3.37, "r²SCAN-D4": 3.8, "B2GP-PLYP-D3(BJ)": 4.39, "CCSD(T)": 3.98}, "agreement": "They agree on its sign, and span 1.02 eV (29% of ωB97M-V's).", "of_which_eV": {"zero-point": -0.1, "spin–orbit": -0.15}}, {"dissociative ionisation": "e⁻ + MnBr(CO)3 → Mn(CO)3⁺ + Br + 2 e⁻", "eV": {"ωB97M-V": 9.78, "PBE0-D3(BJ)": 10.05, "r²SCAN-D4": 11.1, "B2GP-PLYP-D3(BJ)": 10.85, "CCSD(T)": 10.53}, "agreement": "They agree on its sign, and span 1.32 eV (13% of ωB97M-V's).", "of_which_eV": {"zero-point": -0.13, "spin–orbit": -0.15}, "dissociation_energy_of_MnBr(CO)3⁺_into_these_in_ωB97M-V_eV": 3.03}, {"dissociative ionisation": "e⁻ + MnBr(CO)3 → Mn(CO)3 + Br⁺ + 2 e⁻", "eV": {"ωB97M-V": 15.25, "PBE0-D3(BJ)": 15.12, "r²SCAN-D4": 15.61, "B2GP-PLYP-D3(BJ)": 16.06, "CCSD(T)": 15.66}, "agreement": "They agree on its sign, and span 0.94 eV (6% of ωB97M-V's).", "of_which_eV": {"zero-point": -0.1, "spin–orbit": -0.2}, "dissociation_energy_of_MnBr(CO)3⁺_into_these_in_ωB97M-V_eV": 8.5}, {"dissociative attachment": "e⁻ + MnBr(CO)3 → Mn(CO)3⁻ + Br", "eV": {"ωB97M-V": 2.44, "PBE0-D3(BJ)": 2.01, "r²SCAN-D4": 2.13, "B2GP-PLYP-D3(BJ)": 3.75, "CCSD(T)": 2.66}, "agreement": "They agree on its sign, and span 1.74 eV (71% of ωB97M-V's).", "of_which_eV": {"zero-point": -0.1, "spin–orbit": -0.15}, "dissociation_energy_of_MnBr(CO)3⁻_into_these_in_ωB97M-V_eV": 4.39}, {"dissociative attachment": "e⁻ + MnBr(CO)3 → Mn(CO)3 + Br⁻", "eV": {"ωB97M-V": 0.31, "PBE0-D3(BJ)": 0.1, "r²SCAN-D4": 0.47, "B2GP-PLYP-D3(BJ)": 1.15, "CCSD(T)": 0.72}, "agreement": "They agree on its sign, and span 1.05 eV (339% of ωB97M-V's).", "of_which_eV": {"zero-point": -0.1, "spin–orbit": 0.01}, "dissociation_energy_of_MnBr(CO)3⁻_into_these_in_ωB97M-V_eV": 2.26}, {"ion pair": "e⁻ + MnBr(CO)3 → Mn(CO)3⁺ + Br⁻ + e⁻", "eV": {"ωB97M-V": 6.55, "PBE0-D3(BJ)": 6.78, "r²SCAN-D4": 7.77, "B2GP-PLYP-D3(BJ)": 7.62, "CCSD(T)": 7.27}, "agreement": "They agree on its sign, and span 1.22 eV (19% of ωB97M-V's).", "of_which_eV": {"zero-point": -0.13, "spin–orbit": 0.01}}]}, {"parts": [{"species": "MnBr(CO)2", "name": "bromodicarbonylmanganese", "spins": {"MnBr(CO)2": "quintet", "MnBr(CO)2⁺": "sextet", "MnBr(CO)2⁻": "quartet"}, "in_ωB97M-V_eV": {"adiabatic ionisation energy": 6.92, "adiabatic electron affinity": 1.62}}, {"species": "CO", "name": "carbon monoxide", "spins": {"CO": "singlet", "CO⁺": "doublet"}, "in_ωB97M-V_eV": {"adiabatic ionisation energy": 14.21}, "notes": ["No form of CO⁻ was found that holds its electron and lies less than 1 eV above CO, in ωB97X-D3(BJ) and without zero-point energy."]}], "thresholds": [{"bond dissociation energy at 0 K": "MnBr(CO)3 → MnBr(CO)2 + CO", "eV": {"ωB97M-V": 0.55, "PBE0-D3(BJ)": 0.75, "r²SCAN-D4": 1.66, "B2GP-PLYP-D3(BJ)": 1.76, "CCSD(T)": 1.23}, "agreement": "They agree on its sign, and span 1.21 eV (220% of ωB97M-V's).", "of_which_eV": {"zero-point": -0.17, "spin–orbit": 0.0}}, {"dissociative ionisation": "e⁻ + MnBr(CO)3 → MnBr(CO)2⁺ + CO + 2 e⁻", "eV": {"ωB97M-V": 7.48, "PBE0-D3(BJ)": 7.91, "r²SCAN-D4": 9.13, "B2GP-PLYP-D3(BJ)": 8.44, "CCSD(T)": 8.01}, "agreement": "They agree on its sign, and span 1.65 eV (22% of ωB97M-V's).", "of_which_eV": {"zero-point": -0.18, "spin–orbit": 0.0}, "dissociation_energy_of_MnBr(CO)3⁺_into_these_in_ωB97M-V_eV": 0.73}, {"dissociative ionisation": "e⁻ + MnBr(CO)3 → MnBr(CO)2 + CO⁺ + 2 e⁻", "eV": {"ωB97M-V": 14.77, "PBE0-D3(BJ)": 14.73, "r²SCAN-D4": 15.49, "B2GP-PLYP-D3(BJ)": 15.79, "CCSD(T)": 15.23}, "agreement": "They agree on its sign, and span 1.06 eV (7% of ωB97M-V's).", "of_which_eV": {"zero-point": -0.17, "spin–orbit": 0.0}, "dissociation_energy_of_MnBr(CO)3⁺_into_these_in_ωB97M-V_eV": 8.02}, {"dissociative attachment": "e⁻ + MnBr(CO)3 → MnBr(CO)2⁻ + CO", "eV": {"ωB97M-V": -1.06, "PBE0-D3(BJ)": -1.06, "r²SCAN-D4": -0.44, "B2GP-PLYP-D3(BJ)": 0.18, "CCSD(T)": -0.54}, "agreement": "They disagree on its sign, and span 1.24 eV (117% of ωB97M-V's).", "of_which_eV": {"zero-point": -0.17, "spin–orbit": 0.01}, "dissociation_energy_of_MnBr(CO)3⁻_into_these_in_ωB97M-V_eV": 0.89}, {"ion pair": "e⁻ + MnBr(CO)3 → MnBr(CO)2⁻ + CO⁺ + e⁻", "eV": {"ωB97M-V": 13.15, "PBE0-D3(BJ)": 12.92, "r²SCAN-D4": 13.39, "B2GP-PLYP-D3(BJ)": 14.21, "CCSD(T)": 13.46}, "agreement": "They agree on its sign, and span 1.29 eV (10% of ωB97M-V's).", "of_which_eV": {"zero-point": -0.17, "spin–orbit": 0.01}}]}], "notes": ["In ωB97M-V the lowest dissociative ionisation here is e⁻ + MnBr(CO)3 → MnBr(CO)2⁺ + CO + 2 e⁻, at 7.48 eV. It's the lowest in the other methods too.", "In ωB97M-V the lowest dissociative attachment here is e⁻ + MnBr(CO)3 → MnBr(CO)2⁻ + CO, at -1.06 eV. It's the lowest in the other methods too."]}, "structures": [{"species": "MnBr(CO)3", "spin": "singlet", "spins_relaxed": ["singlet", "triplet", "quintet"], "electronic_energies_of_other_low_spins_over_this_one_eV": {"quintet": {"ωB97M-V": 0.2, "PBE0-D3(BJ)": 0.25, "r²SCAN-D4": 0.9, "B2GP-PLYP-D3(BJ)": 1.37}, "triplet": {"ωB97M-V": 0.41, "PBE0-D3(BJ)": 0.37, "r²SCAN-D4": 0.8, "B2GP-PLYP-D3(BJ)": 1.18}}, "starts_relaxed": {"by the learned potential": 54, "by DFT": 15}, "in_ωB97X-D3(BJ)": {"parts": [{"part": "Mn", "count": 1, "Hirshfeld_charge_e": 0.1}, {"part": "Br", "count": 1, "distances_Å": {"Mn–Br": 2.259}, "Hirshfeld_charge_e": -0.18}, {"part": "CO", "count": 3, "distances_Å": {"Mn–C": 1.813}, "Hirshfeld_charge_e": 0.03}], "angles_degrees": {"Br–Mn–C": [123, 125, 126], "C–Mn–C": [91]}, "zero_point_energy_eV": 0.723, "harmonic_wavenumbers_cm⁻¹": "26 33 94 95 102 273 387 406 407 471 483 484 632 633 705 2122 2123 2189", "atoms_Å": "Mn 0.000 0.000 0.000; Br 0.987 -1.740 -1.049; C 0.489 1.740 -0.141; O 0.812 2.825 -0.241; C -0.105 0.151 1.802; O -0.160 0.226 2.935; C -1.747 0.454 -0.164; O -2.846 0.720 -0.280"}}, {"species": "MnBr(CO)3⁺", "spin": "sextet", "⟨S²⟩_in_ωB97M-V": 8.76, "spins_relaxed": ["doublet", "quartet", "sextet"], "starts_relaxed": {"by the learned potential": 28, "by DFT": 16}, "in_ωB97X-D3(BJ)": {"parts": [{"part": "Mn", "count": 1, "Hirshfeld_charge_e": 0.41, "Hirshfeld_spin": 4.53}, {"part": "Br", "count": 1, "distances_Å": {"Mn–Br": 2.297}, "Hirshfeld_charge_e": -0.17, "Hirshfeld_spin": 0.23}, {"part": "CO", "count": 3, "distances_Å": {"Mn–C": 2.299}, "Hirshfeld_charge_e": 0.25, "Hirshfeld_spin": 0.08}], "angles_degrees": {"Br–Mn–C": [110, 111], "C–Mn–C": [108, 109]}, "zero_point_energy_eV": 0.597, "harmonic_wavenumbers_cm⁻¹": "26 33 36 38 40 180 216 221 222 241 242 252 253 258 346 2341 2342 2343", "atoms_Å": "Mn 0.000 0.000 0.000; Br 1.312 -1.810 -0.528; C 1.018 1.956 -0.649; O 1.606 2.834 -1.003; C -0.352 0.083 2.268; O -0.450 0.018 3.376; C -2.032 -0.158 -1.064; O -2.974 -0.345 -1.628"}}, {"species": "MnBr(CO)3⁻", "spin": "doublet", "⟨S²⟩_in_ωB97M-V": 0.77, "spins_relaxed": ["doublet", "quartet"], "electronic_energies_of_other_low_spins_over_this_one_eV": {"quartet": {"ωB97M-V": 0.25, "PBE0-D3(BJ)": 0.31, "r²SCAN-D4": 0.6, "B2GP-PLYP-D3(BJ)": 1.08}}, "starts_relaxed": {"by the learned potential": 40, "by DFT": 16}, "in_ωB97X-D3(BJ)": {"parts": [{"part": "Mn", "count": 1, "Hirshfeld_charge_e": -0.05, "Hirshfeld_spin": 0.89}, {"part": "Br", "count": 1, "distances_Å": {"Mn–Br": 2.383}, "Hirshfeld_charge_e": -0.39, "Hirshfeld_spin": 0.06}, {"part": "CO", "count": 1, "distances_Å": {"Mn–C": 1.769}, "Hirshfeld_charge_e": -0.19, "Hirshfeld_spin": -0.02}, {"part": "CO", "count": 2, "distances_Å": {"Mn–C": 1.799}, "Hirshfeld_charge_e": -0.19, "Hirshfeld_spin": 0.04}], "angles_degrees": {"Br–Mn–C": [117, 135], "C–Mn–C": [89, 90, 100]}, "zero_point_energy_eV": 0.685, "harmonic_wavenumbers_cm⁻¹": "39 60 80 85 91 229 352 378 422 449 498 533 589 598 687 1948 1951 2056", "atoms_Å": "Mn 0.000 0.000 0.000; Br 0.988 -1.963 -0.922; C 0.281 1.739 -0.166; O 0.475 2.877 -0.283; C 0.029 0.182 1.789; O -0.058 0.336 2.933; C -1.750 0.273 -0.311; O -2.885 0.481 -0.405"}}], "notes_on_the_results": {"doubts": ["ωB97M-V is 0.76 eV from CCSD(T) for e⁻ + MnBr(CO)3 → Mn(CO)3⁺ + Br + 2 e⁻ (and over 0.35 eV for the adiabatic ionisation energy and 8 more thresholds), so the main value is unsure.", "CCSD(T) is unsure, since its triples move it by 1.62 eV for e⁻ + MnBr(CO)3 → MnBr(CO)2⁺ + CO + 2 e⁻ (and over 0.6 eV for the adiabatic ionisation energy and 8 more thresholds).", "The double hybrid lies 1.31 eV outside the other functionals' range for e⁻ + MnBr(CO)3 → Mn(CO)3⁻ + Br (and over 0.6 eV for the vertical ionisation energy and 3 more thresholds). Either side may be wrong, as where one determinant describes a species badly.", "In the reference determinant of CCSD(T), MnBr(CO)3⁻ is a mixture of spins (⟨S²⟩ is 1.18, against 0.75 for a pure doublet), which makes CCSD(T) and B2GP-PLYP-D3(BJ) less sure.", "In the reference determinant of CCSD(T), Mn(CO)3 is a mixture of spins (⟨S²⟩ is 4.18, against 3.75 for a pure quartet), which makes CCSD(T) and B2GP-PLYP-D3(BJ) less sure.", "The quintet of Mn(CO)3⁻ lies too close to its triplet to be sure of its spin.", "The methods disagree on the spin of Mn(CO)3⁻: the singlet is lower in B2GP-PLYP-D3(BJ), by up to 0.24 eV. The relaxed Mn(CO)3⁻ is taken as the triplet in every method.", "In ωB97M-V, Mn(CO)3⁻ is a mixture of spins (⟨S²⟩ is 2.85, against 2.00 for a pure triplet), and no energy is corrected for that.", "In the reference determinant of B2GP-PLYP-D3(BJ), MnBr(CO)2 is a mixture of spins (⟨S²⟩ is 6.58, against 6.00 for a pure quintet), which makes B2GP-PLYP-D3(BJ) less sure.", "The methods disagree on the spin of MnBr(CO)2⁻: the doublet is lower in r²SCAN-D4, by up to 0.06 eV. The relaxed MnBr(CO)2⁻ is taken as the quartet in every method.", "In ωB97M-V, MnBr(CO)2⁻ is a mixture of spins (⟨S²⟩ is 4.48, against 3.75 for a pure quartet), and no energy is corrected for that.", "In the reference determinant of CCSD(T), MnBr(CO)3⁻ at the neutral's structure is a mixture of spins (⟨S²⟩ is 1.13, against 0.75 for a pure doublet), which makes CCSD(T) and B2GP-PLYP-D3(BJ) less sure."]}, "run_times": ["search over shapes, conformers and spins, with the learned potential OrbMol-v2, 2 runs (6 to 8 atoms): 38 to 42 s each on 4 vCPUs (AMD EPYC).", "ωB97X-D3(BJ) relaxations of a neutral species, with its vibrations, and its single points in four functionals and with spin–orbit coupling, and its ions at that structure, its Hartree–Fock orbitals and its dipole in small fields, in PySCF, 2 runs (7 to 8 atoms): 1,065 to 4,030 s each on 8 vCPUs (AMD EPYC).", "CCSD(T) in a quadruple-zeta basis, in PySCF, 6 runs (8 atoms): 861 to 11,161 s each on 32 vCPUs (AMD EPYC, Intel Xeon).", "search over the ions' shapes, conformers and spins, with the learned potential OrbMol-v2, 3 runs (6 to 8 atoms): 42 to 53 s each on 4 vCPUs (AMD EPYC).", "ωB97X-D3(BJ) relaxations of a cation, with its vibrations, and its single points in four functionals and with spin–orbit coupling, in PySCF, 2 runs (7 to 8 atoms): 1,126 to 3,515 s each on 8 vCPUs (AMD EPYC).", "ωB97X-D3(BJ) relaxations of an anion, with its vibrations, and its single points in four functionals and with spin–orbit coupling, in PySCF, 2 runs (7 to 8 atoms): 2,349 to 4,477 s each on 8 vCPUs (AMD EPYC).", "CCSD(T) in a quadruple-zeta basis, in PySCF, 12 runs (6 to 7 atoms): 1,221 to 3,728 s each on 16 vCPUs (AMD EPYC, Intel Xeon).", "ωB97X-D3(BJ) relaxations of a neutral species, with its vibrations, and its single points in four functionals and with spin–orbit coupling, and its ions at that structure, its Hartree–Fock orbitals and its dipole in small fields, in PySCF, 3 runs (1 to 6 atoms): 18 to 3,167 s each on 4 vCPUs (AMD EPYC, Intel Xeon).", "CCSD(T) in a quadruple-zeta basis, in PySCF, 5 runs (1 to 2 atoms): 7 to 16 s each on 4 vCPUs (AMD EPYC).", "ωB97X-D3(BJ) relaxations of a cation, with its vibrations, and its single points in four functionals and with spin–orbit coupling, in PySCF, 3 runs (1 to 6 atoms): 17 to 1,460 s each on 4 vCPUs (AMD EPYC).", "ωB97X-D3(BJ) relaxations of an anion, with its vibrations, and its single points in four functionals and with spin–orbit coupling, in PySCF, 2 runs (1 to 6 atoms): 22 to 5,357 s each on 4 vCPUs (AMD EPYC).", "ωB97X-D3(BJ) relaxations of an anion, in PySCF (2 atoms): 14 s on 4 vCPUs (AMD EPYC)."]}